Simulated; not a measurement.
{"formula": "CaAlF5", "space_group": "P2_1/c", "property": "Seebeck coefficient against doping and temperature", "of": {"carriers": "electrons"}, "method": {"name": "Boltzmann equation at a constant relaxation time, on HSE06's bands with spin–orbit coupling, as our own script fitted them to its levels and r²SCAN's", "program": "The DFT code and BoltzTraP2 26.3.1", "known_error": "In our only tests with gaps over 1 eV in r²SCAN, on three oxides and TiCoSb, whose gaps reach 2.2 eV, it fell short of all 14 measured coefficients, typically by a third. Our checks add no k-points between the lines that a note describes, so a value can occasionally be off by several times what they show, above all where many bands cross near an edge, as in a supercell."}, "notes": ["Each mass is that of one parabolic band with as many electrons and the same conductivity or Seebeck coefficient.", "The values without an axis are for grains of all orientations side by side. In so low a symmetry the axes are the conductivity's principal ones, which are found anew at each doping and temperature.", "While one sign of carrier conducts, the coefficient depends on how the relaxation time changes with energy, and not on its length. The second set of values has scattering in proportion to the density of states, which in doped crystals missed measurements by more, nearly always falling short, and sometimes had the wrong sign.", "The highest power factor is sought among the dopings of 10¹⁷ to 10²¹ per cm³ that give the coefficient the carriers' own sign, and leave the Fermi level within 0.5 eV of the gap.", "Doping only moves the Fermi level in the static crystal's bands, which is crude at 10²¹ per cm³. Phonon drag and polarons are left out, and whether the crystal can be so doped or so heated isn't calculated.", "The remaining notes are on the crystal's structure and ground state.", "The gap of a halide in r²SCAN is typically 25 to 35% too narrow, by our tests."], "structure": {"cell": {"a": 5.334, "b": 9.83, "c": 7.305, "beta": 109.8}, "sites": [["Ca", "4e", 0.0297, 0.0199, 0.2552], ["Al", "4e", 0.3952, 0.247, 0.5996], ["F", "4e", 0.1182, 0.1265, 0.5562], ["F", "4e", 0.1518, 0.1184, 0.0089], ["F", "4e", 0.3418, 0.6383, 0.3616], ["F", "4e", 0.3634, 0.212, 0.341], ["F", "4e", 0.3879, 0.6092, 0.8159]], "relaxed_in": "r²SCAN", "starting_structure": "a calculated one from the Materials Project"}, "values": {"net_doping_per_cm3": [1e+18, 1e+19, 1e+20, 1e+21], "seebeck_coefficient_microvolt_per_K": {"300 K": [-420, -228, -77, null], "600 K": [-510, -314, -136, null], "900 K": [-564, -367, -180, null]}, "seebeck_coefficient_with_scattering_by_density_of_states_microvolt_per_K": {"300 K": [-376, -188, -53, null], "600 K": [-465, -270, -101, null], "900 K": [-517, -320, -139, null]}, "seebeck_coefficient_by_axis_microvolt_per_K": {"best conducting": {"300 K": [null, null, -77, null], "600 K": [-510, -314, -137, null], "900 K": [-564, -367, -180, null]}, "second": {"300 K": [-420, -228, -78, null], "600 K": [-511, -315, -137, null], "900 K": [-564, -367, -181, null]}, "third": {"300 K": [-420, -228, -77, null], "600 K": [-510, -314, -136, null], "900 K": [-563, -366, -179, null]}}, "conductivity_over_relaxation_time_1e18_per_ohm_m_s": {"300 K": [0.049, 0.49, 4.8, null], "600 K": [0.048, 0.48, 4.8, null], "900 K": [0.048, 0.48, 4.7, null]}, "conductivity_over_relaxation_time_by_axis_1e18_per_ohm_m_s": {"best conducting": {"300 K": [null, null, 4.9, null], "600 K": [0.049, 0.49, 4.8, null], "900 K": [0.049, 0.48, 4.8, null]}, "second": {"300 K": [0.049, 0.49, 4.8, null], "600 K": [0.048, 0.48, 4.8, null], "900 K": [0.048, 0.48, 4.7, null]}, "third": {"300 K": [0.048, 0.48, 4.7, null], "600 K": [0.048, 0.48, 4.7, null], "900 K": [0.047, 0.47, 4.6, null]}}, "fermi_level_above_the_conduction_band_bottom_eV": {"300 K": [-0.06, 0.01, 0.13, null], "600 K": [-0.18, -0.05, 0.12, null], "900 K": [-0.31, -0.13, 0.09, null]}, "conductivity_mass_in_electron_masses": {"300 K": [0.57, 0.57, 0.59, null], "600 K": [0.58, 0.58, 0.59, null], "900 K": [0.59, 0.59, 0.6, null]}, "seebeck_mass_in_electron_masses": {"300 K": [0.57, 0.57, 0.58, null], "600 K": [0.57, 0.57, 0.58, null], "900 K": [0.58, 0.58, 0.58, null]}, "highest_power_factor_over_relaxation_time_1e10_W_per_m_K2_s": {"300 K": 3.1, "600 K": 8.9, "900 K": 16}, "doping_at_that_power_factor_per_cm3": {"300 K": 4e+19, "600 K": 1e+20, "900 K": 2e+20}, "seebeck_coefficient_at_that_power_factor_microvolt_per_K": {"300 K": -130, "600 K": -132, "900 K": -132}, "gap_of_these_bands_eV": 9.64}, "ground_state": {"method": "r²SCAN", "program": "dft", "energy_above_hull_meV_per_atom": 7, "magnetic_order": "none"}, "notes_on_the_results": {"notes": ["The bands are r²SCAN's, corrected by a fit to HSE06's own levels at 37 k-points. Near the edges the fit misses a point that is left out of it by about 2 meV, on average.", "The bands have a gap of 9.64 eV, against a gap of 8.22 eV in r²SCAN with spin–orbit coupling.", "Within 0.3 eV of their bottom, the conduction bands have minima at Γ (one valley).", "The sums count the calculated bands' states within 1.2 eV of the band edges, with BoltzTraP2's limit on the Fermi function's argument (fd._FD_XMAX) set to 60. For the second set, our script finds the mean squared velocity at each energy in bins of 0.005 meV, on up to eight randomly shifted k-meshes.", "BoltzTraP2 interpolated the bands from 271 k-points that symmetry leaves distinct, and misses further points near the edges by about 1 meV. The crystal's lattice planes lie up to 9.8 Å apart, so each k-point near a band edge was put on a line of 12 across the zone, at right angles to those planes. As a check, the sums were repeated with lines of half as many, and with a Fourier series that is smoother from one line to the next, each time with other random shifts. That changes the given tables of Seebeck coefficients and conductivities by 5% or less, with a coefficient's size taken as at least 86 μV/K and at most 500. Any that it changes by over 5%, or doesn't give, is null, as is an axis's coefficient wherever its conductivity is. So is any mass or power factor that rests on one, or itself changes by over 10%, or whose best doping isn't settled.", "A Seebeck coefficient is also null where the Fermi level would lie over 0.5 eV beyond the gap, which wasn't calculated."]}, "run_times": {"this_property": ["r²SCAN+SOC single point with band energies, 4 runs (28 atoms, 36 k-points): from 26 s (bands at 7 k-points) to 86 s (bands at 71 k-points) on 16 vCPUs (AMD EPYC), summing to 3.1 min.", "Gaussian-process model of a hybrid's correction to the bands, 3 runs: 1 s each on 4 vCPUs (AMD EPYC), summing to 3 s.", "HSE06+SOC single point with band energies, 4 runs (28 atoms, 12 k-points, light settings): from 58 s to 99 s (both of those: bands at 9 k-points) on 32 vCPUs (AMD EPYC), summing to 5.2 min.", "r²SCAN+SOC single point with band energies, 3 runs (28 atoms, 36 k-points): from 72 s (bands at 62 k-points) to 4.4 min (bands at 63 k-points) on 16 vCPUs (Intel Xeon), summing to 7.7 min.", "BoltzTraP2, band interpolation and Boltzmann transport, 3 runs (28 atoms, 23 bands): from 56 s to 65 s (both of those: 271 irreducible k-points) on 4 vCPUs (AMD EPYC), summing to 3.0 min.", "BoltzTraP2, band interpolation and search for valleys (28 atoms, 23 bands, 89 irreducible k-points): 5 s on 4 vCPUs (AMD EPYC).", "Together these used 5.9 vCPU-hours."]}}